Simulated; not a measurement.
{"formula": "In2Ta2NbS6", "space_group": "R32", "property": "optical response and colour of a metal", "method": {"name": "r²SCAN", "program": "dft", "known_error": "In our tests on 21 metals, its reflectance near 633 nm missed the measured one by 4 percentage points in the median, but by 19 to 28 in copper, TiN and AuAl₂, and in an earlier test by 38 in VN."}, "notes": ["The spectrum is that of independent particles, without local fields or spin–orbit coupling. The free electrons' damping isn't calculated, but taken as 0.1 eV. The transitions between bands are smeared by 0.1 eV, and their lifetimes, which would smooth peaks and dips, are left out.", "A reflectance is a flat surface's at normal incidence, and the colour is that of its mirror reflection in daylight. They and ε are means over polarisations. The film is free-standing and has that mean ε, and the sunlight is AM1.5G. The sphere is far smaller than the wavelength, and a value for a range is a mean over photon energy. The dip is the lowest clear local minimum from 390 to 750 nm, and its place is only rough.", "Local fields would change ε most for light polarised perpendicular to its layers.", "The lowest plasmon is taken as the first energy at which ε₁ rises through zero with an ε₂ under 2, or under 5 if that zero is sharp. The strongest peak of energy loss can lie far higher. Over 8 eV ε₁ often grazes zero, so the plasmon can be many eV wide, and another zero could have counted. Its energy hasn't been tested against measurement."], "caution": "The crystal's structure or ground state is in some doubt; see the notes after the results.", "structure": {"cell": {"a": 5.806, "c": 25.418}, "sites": [["In", "6c", 0, 0, 0.1416], ["Ta", "6c", 0, 0, 0.3332], ["Nb", "3a", 0, 0, 0], ["S", "18f", 0.0006, 0.3381, 0.061]], "relaxed_in": "r²SCAN", "starting_structure": "a calculated one, made by putting other elements into a structure from the Materials Project or the Crystallography Open Database and relaxing it with the learned potential PET-OMat"}, "values": {"unscreened_plasma_energy_of_free_electrons_eV": 2.11, "least_unscreened_plasma_energy_over_polarisations_eV": 0.48, "polarisation_of_plasmon_and_onset": "across c", "lowest_plasmon_eV": 19.46, "interband_onset_eV": null, "reflectance_percent": {"450 nm": 41, "550 nm": 30, "633 nm": 38, "650 nm": 40}, "permittivity_at_633_nm": {"ε1": 8.7, "ε2": 11}, "dip_in_reflectance": {"wavelength_nm": 570, "reflectance_percent": 29}, "interband_ε2": {"0.5 eV": 2.4, "0.75 eV": 1.9, "1 eV": 0.86, "1.25 eV": 2.0, "1.5 eV": 4.5, "2 eV": 9.8, "3 eV": 9.2, "5 eV": 11}, "colour_CIELAB": {"L*": 64, "a*": 7, "b*": -10, "C*": 12}, "sunlight_absorbed_by_an_opaque_piece_percent": 66, "daylight_through_a_10_nm_film_percent": 48, "width_of_hyperbolic_range_eV": 0.3, "absorption_of_a_small_sphere_in_water_um2_per_um3": {"400 to 700 nm": 9.1, "700 to 1350 nm": 1.9}, "mean_interband_ε2_from_800_to_2500_nm": 2.1}, "ground_state": {"method": "r²SCAN", "program": "dft", "energy_above_hull_meV_per_atom": 2, "magnetic_order": "none"}, "notes_on_the_results": {"notes": ["The free electrons' plasma energy is 2.11 eV (2.6 across c and 0.5 along c). The plasmon is given for light polarised across c, where the crystal conducts best. That polarisation's ε₁ first rises through zero at 0.75 eV, but with an ε₂ of 3.8 that is too damped to count as a plasmon. With such a loss a zero counts only if its width is under a fifth of its energy, and this one's width is 0.30 eV, which depends on the assumed damping. The lowest zero that is sharp, or has little loss, is the plasmon at 19.46 eV.", "Up to 8 eV, the mean ε₂ of the transitions between bands has 5 peaks, of which the lowest in energy and the most prominent are 2.5 at 0.5 eV, 12 at 1.9 eV, 13 at 2.8 eV and 12 at 5.1 eV. For light polarised across c, the ε₂ of the transitions between bands is already over 1 at 0.3 eV, the lowest energy that is looked at, so no onset is given. But it falls under 1 higher up. Counting only energies below 5 eV, it stays there longest from 0.97 eV, and that stretch ends at 1.40 eV. A clear window, in which it stays under 1 just above the plasmon, is looked for only where the plasmon lies under 5 eV.", "At 633 nm, depending on the polarisation, it reflects 41% across c and 32% along c, a contrast of 9 points.", "Between 0.5 and 5 eV, a small sphere of it in water absorbs with its most prominent peak at 0.66 eV, where its cross-section for each volume is 10 μm² per μm³ and ε is −2.6 + 4.6i for the polarisation that absorbs most. By 5 eV that cross-section has risen further, to 31. The sphere's plasmon needs ε₁ near −3.5 and a small ε₂.", "From 0.3 eV, the lowest energy that is looked at, to 0.60 eV the crystal is hyperbolic: ε₁ is negative for one polarisation and positive for another, and in both larger in size than ε₂. The loss matters least at 0.31 eV, where ε is −48 + 22i across c and 11 + 1.5i along c. Its upper end is set by the negative ε₁, and just beyond it ε is −4.9 + 5.1i across c.", "The remaining notes are on the crystal's structure and ground state.", "The crystal's relaxation moved far from the starting structure."]}, "run_times": {"this_property": ["r²SCAN single point with independent-particle optics (11 atoms, 256 k-points, 136 bands, k·p interpolation between the k-points): 1.9 min on 4 vCPUs (AMD EPYC)."]}}